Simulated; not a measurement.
{"formula": "GaCrIrO6", "space_group": "P4_2nm", "property": "band gap", "method": {"name": "HSE06, without phonons or spin–orbit coupling", "program": "dft", "known_error": "In our tests on 44 magnetic insulators of 3d metals, HSE06 missed the measured gap, mostly an edge of absorption, by 0.7 eV on average, and was usually too wide."}, "notes": ["Whether the gap is direct is judged in the zone of the magnetic cell, which is twice as large as the crystal's primitive cell and folds its bands.", "HSE06 with spin–orbit coupling isn't set up here for magnets.", "Spin–orbit coupling, which is left out, may change this gap.", "An atomic sphere holds only a third to three quarters of a 4d or 5d ion's spin.", "The remaining notes are on the crystal's structure and ground state.", "The magnetic orders were compared without spin–orbit coupling, which is strong on Ir, and can change which is lowest.", "r²SCAN+U can choose the wrong magnetic order, or give one to a crystal that really has none."], "caution": "Some of these results are doubtful; see the notes after them.", "values": {"band_gap_eV": 0.83, "gap_type": "indirect", "least_direct_gap_eV": 0.9, "band_gap_with_spin_orbit_eV": null, "sizes_of_the_largest_moments_within_atomic_spheres_μB": {"Cr": 2.21, "Ir": 0.35, "O": 0.17}}, "structure": {"cell": {"a": 4.478, "c": 9.069}, "sites": [["Ga", "2a", 0, 0, 0], ["Cr", "2a", 0, 0, 0.3327], ["Ir", "2a", 0, 0, 0.6674], ["O", "4c", 0.1926, 0.1926, 0.4986], ["O", "4c", 0.1966, 0.1966, 0.8323], ["O", "4c", 0.199, 0.199, 0.1683]], "relaxed_in": "r²SCAN+U (U = 1 eV on Cr)", "starting_structure": "a calculated one from the Alexandria database"}, "ground_state": {"method": "r²SCAN+U", "program": "dft", "energy_above_hull_meV_per_atom": 20, "band_gap_eV": 0.26, "band_gap_with_spin_orbit_eV": 0.0, "magnetic_order": "antiferromagnetic"}, "notes_on_the_results": {"notes": ["HSE06 can hold up moments and open a false gap in a compound of a 4d or 5d metal that is really a metal, as many ruthenates and molybdates are."]}, "run_times": {"this_property": ["HSE06 single point with band energies, 3 runs (36 atoms, 32 k-points, spin-polarised): from 74 s (bands at 5 k-points) to 83 s (bands at 3 k-points) on 32 vCPUs (AMD EPYC), summing to 3.9 min.", "PBEsol+U single point, 8 runs (36 atoms, 9 k-points, spin-polarised): 13 to 19 s each on 4 vCPUs (AMD EPYC), summing to 2.0 min.", "PBEsol+U search for the lowest filling of the orbitals (36 atoms, 9 k-points, spin-polarised, light settings): 42 s on 4 vCPUs (AMD EPYC).", "Together these used 2.3 vCPU-hours."]}}